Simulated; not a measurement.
{"formula": "LaPS", "space_group": "Pnma", "property": "doping limits", "method": {"name": "r²SCAN supercells of the charged native defects, at one k-point, corrected for their size, and set against HSE06's band edges", "program": "VASP 6.6.1, with our DFT code for the band edges and the permittivity, and pydefect 0.10.1 for the correction", "known_error": "Where two crystals' limits differed by 0.75 eV or more, the one with the lower value had reached the higher measured carrier density in 26 of 26 p-type pairs, mostly against three oxides, and 36 of 47 n-type ones, and in wide gaps the limits can be too hopeful by 0.7 eV or more."}, "notes": ["The limits are from vacancies of La, P and S; interstitial La, P and S; the antisites La on P, La on S, P on La, P on S, S on La and S on P. Net charges are in brackets, with any spin. The elements' usual charges are no guide here, so each is taken with its electrons paired at growing charges of both signs, up to one that is too great for it, and beyond 4 only as far as its ions' full charges lead. One that involves only La keeps its usual charge, though. Unpaired electrons are tried where one of those states has a level for them. A listed state needn't be the defect's stable one anywhere in the gap, and at a high charge may include carriers that the host traps beside it. A defect that rebuilds its bonds in a way that wasn't calculated may cost less, which would make a limit too hopeful. The supercell has 96 atoms, and its images lie 11.5 Å apart. There, at one mean-value k-point, away from Γ, VASP relaxed 176 defect structures with PBEsol, and then, with r²SCAN, each defect's best at each charge that it held. A relaxation stops, often at its first step in the second functional, once it is predicted to gain under 4 meV more in the first or 8 meV in the second, and that gain is counted. One that runs out of steps may have up to 50 meV left. The size correction (after Kumagai and Oba) uses a static permittivity of 16.2 to 17.2 by axis.", "A limit is the Fermi level at which the first of these native defects costs nothing, and says nothing of whether a dopant dissolves or is shallow."], "caution": "The crystal's structure or ground state is in some doubt; see the notes after the results.", "values": {"host_band_gap_eV": 0.74, "p_type_limit_above_valence_band_eV": null, "n_type_limit_below_conduction_band_eV": -1.04, "growth_for_these_limits": "the best for each doping"}, "structure": {"cell": {"a": 5.737, "b": 5.636, "c": 17.342}, "sites": [["La", "4c", 0.0163, 0.25, 0.1374], ["La", "4c", 0.483, 0.25, 0.8504], ["P", "8d", 0.1879, 0.0497, 0.503], ["S", "4c", 0.0144, 0.25, 0.311], ["S", "4c", 0.4876, 0.25, 0.6801]], "relaxed_in": "r²SCAN", "starting_structure": "a calculated one from the Materials Project"}, "ground_state": {"method": "r²SCAN", "program": "our DFT code", "energy_above_hull_meV_per_atom": 0, "magnetic_order": "none"}, "notes_on_the_results": {"notes": ["Aligned by the mean electrostatic potential, HSE06's valence-band top lies 0.26 eV below r²SCAN's, and its conduction-band bottom 0.01 eV below r²SCAN's, whose gap is 0.49 eV with the supercell's settings. The chemical potentials are bounded by the crystal's competing phases, calculated in our DFT code with r²SCAN at 0 K. Any lower form of its own formula is ignored.", "p-type limit: not settled, since the atoms didn't settle around interstitial S (2+), which might pin first. The structures that did settle put it at −0.61 eV or more, counted from the valence-band top into the gap. Only with the Fermi level at that value would the S vacancy (2+) and interstitial P (3+) cost nothing. This is with chemical potentials, counted from the elements at 0 K, of −4.50 eV for La, −0.01 eV for P and −1.19 eV for S, in equilibrium with solid La₂S₃ from the Materials Project.", "In that growth, with the Fermi level at the valence-band top, the formation energies, in the order in which the donors would pin it, are 1.22 eV for the S vacancy (2+), 1.84 eV for interstitial P (3+), 2.14 eV for P on S (3+), 0.72 eV for S on P (+), 0.95 eV for interstitial P (+), 5.80 eV for La on S (5+), 2.63 eV for P on La (2+), 5.68 eV for La on S (4+, spin 1/2), 4.33 eV for interstitial La (3+), 3.65 eV for La on P (2+), 1.96 eV for the P vacancy (+), 2.04 eV for P on S (+), 6.62 eV for La on S (3+), 2.44 eV for P on La (+, spin 1/2), 3.57 eV for interstitial S (+, spin 1/2), 7.76 eV for La on S (2+, spin 1/2), 4.41 eV for La on P (+, spin 1/2), 4.55 eV for S on La (+) and 8.32 eV for La on S (+, spin 1). Where a defect costs more at a greater charge, by these energies it never takes that charge with the Fermi level in the gap. Around the S vacancy (2+), its 5 nearest La (at first 2.90 to 3.02 Å away) move by 0.1 to 0.3 Å outwards.", "n-type limit: −1.04 eV, counted from the conduction-band bottom into the gap, and so inside the band. Only with the Fermi level there would the La vacancy (3−), the P vacancy (−) and P on S (−) cost nothing. This is in the growth that favours n-type doping most, with chemical potentials, counted from the elements at 0 K, of −3.76 eV for La, −0.22 eV for P and −1.73 eV for S.", "In that growth, with the Fermi level at the conduction-band bottom, the formation energies, in the order in which the acceptors would pin it, are 3.12 eV for the La vacancy (3−), 1.04 eV for the P vacancy (−), 1.04 eV for P on S (−), 1.06 eV for S on P (−), 4.91 eV for S on La (3−), 3.29 eV for the La vacancy (2−, spin 1/2), 1.79 eV for interstitial P (−), 4.18 eV for P on La (2−), 5.06 eV for S on La (2−, spin 1/2) and 5.44 eV for S on La (−). Around the La vacancy (3−), its 5 nearest S (at first 2.91 to 3.02 Å away) move about 0.15 Å outwards, and its 4 nearest P (at first 3.28 to 3.34 Å away) move about 0.05 Å outwards.", "The P vacancy (3+), the P vacancy (2+), the S vacancy (4+), the S vacancy (3+), interstitial P (2+), interstitial S (2+), interstitial S (4+), interstitial S (3+), La on P (4+), La on P (3+), P on La (4+), P on La (3+), S on La (3+), S on La (2+), S on P (3+) and S on P (2+) are left out, since each doesn't hold that charge here, and takes electrons from the valence band or from distant atoms. P on S (2+), the P vacancy (3−), the P vacancy (2−), the S vacancy (2−), the S vacancy (−), interstitial P (3−), interstitial P (2−), interstitial S (2−), interstitial S (−), La on P (2−), La on P (−), La on S (−), La on S (3−), La on S (2−), P on La (4−), P on La (−), P on La (3−), P on S (3−), P on S (2−), S on La (5−), S on La (4−), S on P (3−) and S on P (2−) are left out, since each doesn't hold that charge here, and gives electrons to the conduction band or to distant atoms. Whether a defect holds a charge was tested only in PBEsol or r²SCAN, so a state that is left out might be held with the Fermi level between r²SCAN's band edge and HSE06's. A hole or an electron in a wide orbital that is made of a band's own states is taken to move with that band's edge from r²SCAN to HSE06. The formation energies above include that change, which is 0.51 eV for the P vacancy (+), 0.26 eV for interstitial S (+, spin 1/2), 0.51 eV for P on La (2+), 0.26 eV for P on La (+, spin 1/2), 0.51 eV for S on La (+), 0.26 eV for the La vacancy (2−, spin 1/2), −0.03 eV for P on La (2−), 0.51 eV for S on La (−) and 0.26 eV for S on La (2−, spin 1/2). Far inside a band, a charge state that wasn't calculated can form first. So may one that the defect doesn't hold at the band's edge. Such a limit can therefore be too hopeful, by up to about 1 eV.", "The remaining notes are on the crystal's structure and ground state.", "Learned potentials relaxed some other structures of this formula and put them higher, and DFT didn't calculate them, so one may still be lower.", "In r²SCAN, a gap as narrow as this crystal's is often half the real one, or less."]}, "run_times": {"this_property": ["Our DFT code, r²SCAN single point (24 atoms, 18 k-points): 19 s on 4 vCPUs (AMD EPYC).", "Our DFT code, HSE06 single point with band energies (24 atoms, 18 k-points, bands at 5 k-points): 3.4 min on 32 vCPUs (AMD EPYC).", "Our DFT code, r²SCAN single point with band energies (24 atoms, 36 k-points, bands at 4 k-points): 34 s on 4 vCPUs (AMD EPYC).", "Our DFT code, r²SCAN DFPT Γ-point phonons, permittivity and Born charges with their ground state (24 atoms, 50 k-points, further k-points of its own for the field's response): 3.5 min on 16 vCPUs (AMD EPYC).", "pydefect, finite-size charge corrections, 209 runs: 2 to 4 s each on 4 vCPUs, summing to 8.9 min.", "Its runs, timed or not, include those on the perfect crystal, and any on an element, but not those behind its hull of competing phases."]}}